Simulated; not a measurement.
{"formula": "Dy2W3O12", "space_group": "C2/c", "property": "band gap under pressure", "method": {"name": "r²SCAN, from cells of slightly less and more volume with the shape and atoms relaxed, at 0 K", "program": "our DFT code", "known_error": "In our tests of r²SCAN on nine mostly stiff crystals without moments, the gap's dE/d ln V was on average 1.0 eV from the measured one and its dE/dP 7 meV per GPa, though a soft crystal's error per GPa can be many times that; none of those tests used our PAW files with 4f in the core."}, "notes": ["With 4f held in the core, the band edges are those of the other electrons, and the real crystal may have a 4f level between them.", "The slopes leave out spin–orbit coupling, which can change them.", "The remaining notes are on the crystal's structure and ground state.", "Dy is calculated as trivalent, with its 4f electrons held in the core, so their moment and levels are left out. Its PAW file is pslibrary's, regenerated with an added f projector that was set by agreement with VASP.", "The gap in r²SCAN is usually too narrow, but the 4f levels that are left out, above all Pr's and Tb's, can really lie inside a wide gap, and make the real one narrower still.", "The ground state's values with spin–orbit coupling are our DFT code's without it, plus the changes that VASP finds in r²SCAN, since our DFT code can't add it with our PAW files that hold 4f electrons in the core."], "caution": "Some of these results are doubtful; see the notes after them.", "structure": {"cell": {"a": 7.581, "b": 11.285, "c": 11.287, "beta": 109.21}, "sites": [["Dy", "8f", 0.1658, 0.1232, 0.0922], ["W", "4e", 0, 0.8684, 0.25], ["W", "8f", 0.1467, 0.3913, 0.5534], ["O", "8f", 0.0527, 0.2817, 0.441], ["O", "8f", 0.0613, 0.4625, 0.9217], ["O", "8f", 0.1339, 0.048, 0.458], ["O", "8f", 0.1296, 0.2086, 0.8931], ["O", "8f", 0.1692, 0.0404, 0.7203], ["O", "8f", 0.2239, 0.3172, 0.7017]], "relaxed_in": "r²SCAN", "starting_structure": "a calculated one from the Materials Project"}, "values": {"gap_slope_with_pressure_meV_per_GPa": 11.5, "gap_slope_with_log_volume_eV": -0.94, "least_direct_gap_slope_with_log_volume_eV": -0.89, "hydrostatic_bulk_modulus_GPa": 81.8}, "ground_state": {"method": "r²SCAN", "program": "our DFT code", "energy_above_hull_meV_per_atom": 0, "band_gap_eV": 4.18, "band_gap_with_spin_orbit_eV": 4.13, "magnetic_order_without_4f_moments": "none"}, "notes_on_the_results": {"notes": ["With 2% less and more volume (steps of 0.02 in ln V), and the shape and atoms relaxed, the pressure changes by +1.71 and −1.56 GPa, which is a bulk modulus of 81.8 GPa. Each 1% of volume changes a by 0.33%, b by 0.42% and c by 0.26%, and the angles too.", "The r²SCAN gap changes by +18 meV when squeezed and by −20 meV when stretched, so dE/d ln V is −0.94 eV and dE/dP is 11.5 meV per GPa.", "The least direct gap changes by +17 meV when squeezed and by −18 meV when stretched, so its dE/d ln V is −0.89 eV and its dE/dP is 10.9 meV per GPa.", "A slope of under 1 eV in the volume is within the method's error, so even its sign is unsure."]}, "run_times": {"this_property": ["Our DFT code, r²SCAN relaxation in a fixed cell, 7 runs (34 atoms, 96 k-points): from 30 s (3 steps) to 61 s (5 steps) on 16 vCPUs (AMD EPYC), summing to 5.8 min.", "Our DFT code, r²SCAN single point with band energies, 3 runs (34 atoms, 24 k-points): from 19 s to 22 s (both of those: bands at 52 k-points) on 16 vCPUs (AMD EPYC), summing to 60 s.", "Together these used 1.8 vCPU-hours."]}}